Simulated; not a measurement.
{"formula": "AuI", "space_group": "Cmme", "property": "relaxed structure and formation energy", "method": {"name": "r²SCAN+rVV10", "program": "our DFT code", "known_error": "On layered crystals in our tests, it missed measured formation enthalpies by 0.08 eV per atom and volumes by 1.9% on average. Its competing phases and elements may have used any of our builds. Put on one zero, their energies agreed within 0.13 meV per atom in nine of ten, but about one magnetic run in fifty ended in another state."}, "notes": ["A learned potential took the relaxation's first steps, and DFT finished it. No distortion of lower symmetry was looked for, except any that an order of spins or orbitals brings, so the crystal may be unstable against one.", "The values with spin–orbit coupling rest on a further run, with no atom moved. All the others leave it out. In our tests on six compounds, our DFT code and VASP differed by 0.01 eV per atom on average in the coupling's effect on the formation energy.", "The hull is built from a list of measured and predicted phases of these elements, in the same method. Most of those were relaxed by a learned potential and then loosely by DFT, which in a few left the potential's cell as it was.", "In our tests the cohesive energies of 22 transition metals missed by 0.4 eV per atom on average, and a compound carries its elements' errors in proportion.", "The formation energy is relative to fcc Au and solid I₂.", "In our tests on compounds of Rh, Ir, Pd, Pt or Au with oxygen or a halogen, the gap in r²SCAN+rVV10 was typically 30 to 50% narrower than HSE06's, which may itself be too wide.", "With spin–orbit coupling a gap in r²SCAN+rVV10 is usually too narrow, so it needn't be nearer the real one than the gap without."], "caution": "Some of these results are doubtful; see the notes after them.", "values": {"formation_energy_eV_per_atom": -0.027, "energy_above_hull_meV_per_atom": 6, "cohesive_energy_eV_per_atom": 2.66, "band_gap_eV": 1.32, "gap_is_direct": false, "least_direct_gap_eV": 2.06, "density_g_per_cm3": 8.36, "volume_Å3_per_atom": 32.16, "magnetic_order": "none", "formation_energy_with_spin_orbit_eV_per_atom": 0.006, "band_gap_with_spin_orbit_eV": 1.16, "least_direct_gap_with_spin_orbit_eV": 1.85, "dimensions_of_bonding": 2, "is_polar": false, "nearest_neighbours_Å": {"Au–I": 2.63}, "neighbours": {"Au": "2 I at 2.63 Å and 4 Au (2 at 2.89 and 2 at 3.08 Å)", "I": "2 Au at 2.63 Å (67° apart)"}, "lowest_mixture_of_other_formulas": [{"formula": "AuI3", "space_group": "P2_1/c", "share_of_atoms": 0.667, "formation_energy_eV_per_atom": -0.049, "structure_is_by_analogy": true}, {"formula": "Au", "share_of_atoms": 0.333}], "energy_above_that_mixture_meV_per_atom": 6}, "measured": ["Measured on AuI (P42/ncm): cohesive energy 501 kJ/mol (heats of formation).", "Measured on AuI (P42/ncm): cohesive energy 117.4 kcal/mol (298 K).", "Measured on AuI (tetragonal, P42/ncm): density 8.25 g/cm³.", "Measured on AuI (P42/ncm): density 8.25 g/cm³ (293 K, pycnometry).", "Measured on AuI (P42/ncm): formation enthalpy 0.2 kcal/mol (298 K).", "Measured on AuI (P42/ncm): volume 32.48 Å³/atom (diffraction)."], "structure": {"cell": {"a": 5.789, "b": 6.155, "c": 7.219}, "sites": [["Au", "4e", 0.25, 0.25, 0], ["I", "4g", 0, 0.25, 0.3048]], "relaxed_in": "r²SCAN+rVV10", "before_relaxation": {"source": "a calculated one from the Alexandria database", "space_group": "C2/m", "cell": {"a": 7.758, "b": 5.986, "c": 6.908, "beta": 99.05}, "sites": [["Au", "2a", 0, 0, 0], ["Au", "2b", 0, 0.5, 0], ["I", "4i", 0.2132, 0, 0.7381]]}}, "notes_on_the_results": {"notes": ["The crystal's relaxation moved far from the starting structure.", "The crystal's relaxation began in space group C2/m with 4 atoms in the primitive cell, and ended within 0.03 Å of the higher symmetry of space group Cmme.", "The strongest bonds, judged by their lengths, form layers, and the shortest contact between those is I–I at 4.04 Å.", "Another structure of this formula, a measured one (COD 9008986) in space group P4_2/ncm, lies 2 meV per atom below the crystal, which counts as a tie, and has nearly the same volume.", "No moments survive from a start with parallel spins.", "The band gap is indirect, from the zone-boundary point k = (0, 0, 0.5) to a point near k = (0.5, 0.42, 0.5). The least direct gap lies at a point near k = (0.84, 0.01, 0). Here k is in the reciprocal axes of the conventional cell."]}, "run_times": {"relaxation_and_ground_state": ["The learned potential PET-MAD, first guess at the structure, which DFT may not use (4 atoms): 13 s on 4 vCPUs (AMD EPYC).", "Our DFT code, r²SCAN+rVV10 single point, 2 runs (4 atoms, 75 k-points): 5 s and 11 s (spin-polarised) on 4 vCPUs (Intel Xeon).", "Our DFT code, r²SCAN+rVV10 relaxation, 2 runs (4 atoms): 14 s (64 k-points, 5 steps) and 30 s (75 k-points, 12 steps) on 4 vCPUs (Intel Xeon).", "Our DFT code, r²SCAN+rVV10 relaxation (4 atoms, 300 k-points, 4 steps): 9 s on 16 vCPUs (Intel Xeon).", "Our DFT code, r²SCAN+rVV10 single point with band energies, 4 runs (4 atoms, 64 k-points): from 7 s (bands at 15 k-points) to 19 s (bands at 134 k-points) on 4 vCPUs (Intel Xeon), summing to 52 s.", "Our DFT code, r²SCAN+rVV10+SOC single point with band energies (4 atoms, 75 k-points, bands at 14 k-points): 13 s on 4 vCPUs (Intel Xeon).", "Our DFT code, r²SCAN+rVV10+SOC single point with band energies (4 atoms, 75 k-points, with a search for the band edges over many further k-points): 5 s on 16 vCPUs (AMD EPYC).", "Together these used 13 vCPU-minutes."]}}